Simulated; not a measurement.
{"formula": "PtF4", "space_group": "Fdd2", "property": "point defect", "of": {"defect": "interstitial F"}, "method": {"name": "r²SCAN supercell at one k-point, searched from several starting structures in PBEsol, relaxed in VASP, given its energies by single points in our DFT code, corrected for its size, and set against HSE06's band edges", "program": "VASP 6.6.1 for the supercells' structures, with our DFT code for their energies, our DFT code for the band edges and the permittivity, and pydefect 0.10.1 for the correction", "known_error": "This sort of defect wasn't checked systematically, but donors' levels deeper than 0.1 eV were 0.4 eV from measured ones on average, and anion vacancies' 0.6 eV; formation energies were 0.5 eV off for Schottky and Frenkel pairs, nearly all in halides, and a like calculation of neutral oxygen vacancies was 0.8 eV off. All those tests but the oxygen vacancies' had VASP's energies for the supercells, and not our DFT code's. The cells weren't relaxed again in our DFT code, which would usually change the energies only slightly. A capture's relaxation and emission peak are more sensitive to that."}, "notes": ["Charges from +1 to −1 were calculated, in a supercell of 60 atoms whose images lie 9.6 Å apart. There, at one mean-value k-point, away from Γ, VASP relaxed eleven defect structures with PBEsol, and then, with r²SCAN, the best at each charge that the defect held. A relaxation stops, often at its first step in the second functional, once it is predicted to gain under 4 meV more in the first or 8 meV in the second, and that gain is counted. One that runs out of steps may have up to 50 meV left. The size correction (after Kumagai and Oba) uses a static permittivity of 3.4 to 5.0 by axis.", "F₂ is taken as no richer than at 1000 K and 1 bar, and all else is at 0 K.", "The remaining notes are on the crystal's structure and ground state.", "In our tests on compounds of Rh, Ir, Pd, Pt or Au with oxygen or a halogen, the gap in r²SCAN was typically 30 to 50% narrower than HSE06's, which may itself be too wide.", "With spin–orbit coupling a gap in r²SCAN is usually too narrow, so it needn't be nearer the real one than the gap without."], "caution": "Some of these results are doubtful; see the notes after them.", "values": {"host_band_gap_eV": 3.43, "stable_charges": [1, 0, -1], "transition_levels": [{"charges": "+1/0", "above_valence_band_eV": 0.68, "below_conduction_band_eV": 2.75}, {"charges": "0/-1", "above_valence_band_eV": 2.04, "below_conduction_band_eV": 1.39}], "formation_energy_with_fermi_level_at_valence_band_top_eV": {"+1": 1.35, "0": 2.03, "-1": 4.07}, "formation_energy_with_fermi_level_in_mid_gap_eV": 2.03, "growth_for_these_energies": {"favours_the_defect": "most", "chemical_potentials_from_elements_at_0_K_eV": {"F": -1.09}, "in_equilibrium_with": ["F₂ gas at 1000 K and 1 bar"]}, "opposite_growth": {"chemical_potentials_from_elements_at_0_K_eV": {"F": -1.8}, "in_equilibrium_with": ["elemental Pt"], "adds_to_formation_energy_eV": 0.71}, "unpaired_electrons": {"+1": 0, "0": 1, "-1": 0}, "capture_of_a_carrier": {"charge_before": -1, "captures": "hole", "zero_phonon_line_eV": 2.04, "relaxation_energy_eV": null, "mean_phonon_energy_meV": null, "huang_rhys_factor": null, "classical_barrier_to_nonradiative_capture_eV": null, "emission_peak_if_radiative_eV": null, "emission_width_at_300_K_eV": null}}, "structure": {"cell": {"a": 9.289, "b": 9.564, "c": 5.739}, "sites": [["Pt", "8a", 0, 0, 0], ["F", "16b", 0.1181, 0.0858, 0.7768], ["F", "16b", 0.1199, 0.0878, 0.2601]], "relaxed_in": "r²SCAN", "starting_structure": "a measured one from the Crystallography Open Database"}, "ground_state": {"method": "r²SCAN", "program": "our DFT code", "energy_above_hull_meV_per_atom": 0, "magnetic_order": "none"}, "notes_on_the_results": {"notes": ["Aligned by the mean electrostatic potential, HSE06's valence-band top lies 1.12 eV below r²SCAN's, and its conduction-band bottom 0.56 eV above r²SCAN's, whose gap is 1.75 eV with the supercell's settings. These values leave out spin–orbit coupling, which narrows the ground state's gap by 0.13 eV. Unless it is said below, a deep level stays put while those edges move, so its depth changes by that edge's shift.", "The formation energies and levels are from single points in our DFT code with r²SCAN, at the same k-point, on the structures that VASP relaxed: the perfect cell's and the defect's at charges of +1, 0 and −1, and also as the trapped hole distorts it. The elements' energies are our DFT code's too, as the chemical potentials are. The structures, the spins, the orbitals that decide which states count and the relaxation that follows a capture are VASP's. So are r²SCAN's own gap and band edges above.", "At a charge of −1, it has 1 Pt at 1.92 Å and 1 F at 2.27 Å, and 2 F atoms have moved 0.8 to 1.0 Å off their sites. At a charge of 0, with one unpaired electron and 77% of the atoms' spin on two F and two Pt, it has 1 Pt at 1.88 Å and 1 F at 2.08 Å, and 3 F atoms have moved 0.7 to 0.9 Å away from it. At a charge of +1, it has 1 Pt at 1.88 Å and 1 F at 2.10 Å, and 3 F atoms have moved 0.7 to 1.0 Å away from it.", "From its element at 0 K, whatever else that would form, it costs 1.09 eV less.", "At a charge of −1 the defect can capture a hole from the valence-band top, which frees 2.04 eV. The energy that the atoms then give to phonons is uncertain, since before they move the captured carrier may lie partly in a band, so it isn't given, and nor is what follows from it. Any error in HSE06's gap passes into these energies.", "At a charge of −1 at least one starting structure didn't settle, or rearranged the whole cell, and is left out.", "The level (+1/0) lies inside r²SCAN's own valence band, and would leave the gap if it moved with that edge to HSE06's. Each charge's spin was chosen at a k-point that splits degenerate levels, and in PBEsol unless another came close there, so a higher one may be the true one. Only its likeliest places were calculated, so a lower one may have been missed. Only the nearest neighbours are listed, so longer bonds may be left out. In such a compound of Pt, HSE06's gap may be too wide as well as too narrow, and the levels' depths err with it. The edges' error also passes into the formation energies of charged states, and of those with a shallow or localised carrier."]}, "run_times": {"this_property": ["Our DFT code, r²SCAN single point, 6 runs: from 7 s (10 atoms, 72 k-points) to 30 s (61 atoms, 1 k-point, spin-polarised) on 4 vCPUs, summing to 1.8 min.", "Our DFT code, HSE06 single point with band energies (10 atoms, 105 k-points, bands at 3 k-points): 53 s on 16 vCPUs (AMD EPYC).", "Our DFT code, r²SCAN single point with band energies, 2 runs (10 atoms, 189 k-points): 26 s (bands at 4 k-points) and 37 s (bands at 16 k-points) on 4 vCPUs (Intel Xeon).", "Our DFT code, r²SCAN DFPT Γ-point phonons, permittivity and Born charges with their ground state (10 atoms, 5×5×5 k-mesh, further k-points of its own for the field's response): 24 s on 16 vCPUs (AMD EPYC).", "pydefect, finite-size charge corrections, 20 runs: 2 to 6 s each on 4 vCPUs (AMD EPYC), summing to 64 s.", "Its runs, timed or not, include those on the perfect crystal, and any on an element, but not those behind its hull of competing phases."]}}